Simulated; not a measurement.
{"property": "core-level binding energies and their shifts (XPS)", "surface": "hydroxylated monoclinic ZrO₂(-111), with 4.5 bridging OH per nm²", "species": "WF6 (tungsten hexafluoride), adsorbed whole. Its W is bonded to 2 O of the surface; 3 of its F are each bonded to 1 Zr of the surface. It accepts 2 hydrogen bonds. Within the slab 1 Zr–O bond opened.", "structure_from": "r²SCAN+rVV10 in our DFT code relaxed it, after a search with a learned potential. It's the lowest structure found in which the adsorbate stays whole, and its reactions, which may lead lower, weren't searched for. In that functional it lies at -2.86 eV from the clean slab and the free adsorbate.", "series": ["Core levels after adsorption of compounds of W on hydroxylated monoclinic ZrO₂(-111), with 4.5 bridging OH per nm², changing the ligands", "Core levels after adsorption of WF6 on hydroxylated crystalline oxides, changing the oxide", "Core levels after adsorption of WF6 on monoclinic ZrO₂(-111), changing how the surface is ended"], "slab": "The slab was cut from the bulk crystal, with 3 trilayers, of which the lowest is held. Water was split on it, at places that were sought with the learned potential PET-MAD and ranked in r²SCAN+rVV10. Its back has the same ending, which is held too. Here its cell has 12 H, 78 O, 36 Zr, W and 6 F in all, on 1.33 nm², which makes 0.75 of the added species per nm². Every OH bridges two Zr, whereas half of those on the like face of HfO₂ are terminal, so the two differ in their sites as well as their cation.", "definition": "A binding energy is the energy that takes one electron out of that atom's core shell, with the other electrons relaxed and the nuclei held, as in the main line of an X-ray photoelectron spectrum (XPS). It counts from the clean face's vacuum level, with the substrate's own lines held where they are on the clean face, as spectra are aligned in practice. A measured spectrum counts from the sample's Fermi level, and so lies several eV lower, so it's the distances between the lines here, the substrate's included, that compare with one. A shift is this line less the other, so that a positive one is a higher binding energy. Its initial-state part is the change in the depth of the shell's Kohn–Sham level without a hole, and its final-state part is the rest, which is negative where the hole is better screened. Satellites, multiplets and vibrations are left out.", "method": "Plane-wave PAW DFT in VASP 6.6.1, in r²SCAN, HSE06 and PBEsol, all on that one structure, with a cutoff of 450 eV, real-space projectors, Gaussian smearing of 0.05 eV, the Γ point, and the Coulomb kernel cut off across the vacuum. The PAW files are H, O, Zr_sv, W_sv_GW and F. Each energy is the difference of two self-consistent total energies, with and without the hole (ΔSCF). The hole is spherical and has no spin, and the rest of the core is frozen. The runs have no spin. The electron leaves the slab. Our own classical correction turns the thin slab, with a hole in every cell, into a thick solid with one hole. It treats the hole as a charge in a layered dielectric (after Komsa and Pasquarello, Phys. Rev. Lett. 110, 095505, 2013), whose permittivity is the slab's own answer to a field in r²SCAN. With a hole the bands' fillings are held, with few or no empty bands, so VASP's warnings of too few bands and of their order are expected. The energy is minimised until a step gains under 3 meV, or for at most 16 steps (twice, if those still gain over 30), in PBEsol from the ground state's orbitals, and then in each other functional from the last one's. That aims at the state which grows out of the ground state, though where the hole pulls an empty level down, electrons can drift into it. Charges are Bader's, from critic2, and count the hole's own. They're only a rough guide to a shift, since a hole makes its atom's basin swell, and the border between two atoms of one element moves easily. So a species' gain of Bader electrons overstates what the hole draws from the slab, most of all where its atom is bonded to the surface. A bond here is a distance within about 0.4 Å of the sum of two covalent radii.", "scale": "The calculation gives only differences, so each functional is made to match one measured line of each element, which no shift depends on: W 4f7/2 at 31.4 eV from the Fermi level in tungsten (as given by the X-Ray Data Booklet), with HSE06 made to match r²SCAN on a smaller cell of it; F 1s at 694.31 eV in HF gas (as given by Beach, 1985); Zr 3d5/2 at 178.8 eV from the Fermi level in zirconium (as given by the X-Ray Data Booklet), with HSE06 made to match r²SCAN on ZrCl4 gas instead; O 1s at 539.9 eV in H2O gas (as given by Ozaki et al., 2016). ", "known_errors": "Our lab check was on OH, water and small molecules on oxides, half of them on TiO₂. r²SCAN missed 14 measured shifts between two lines of one element in one sample by 0.30 eV on average, or 11% of their mean size (HSE06 by 0.31 eV and PBEsol by 0.29 eV), and by 1.1 at most, and had the right sign in 14 of the 14 of 0.2 eV or more. It missed 4 distances between lines of unlike elements by 0.34 eV on average, or 0.16% (HSE06 by 0.26 eV and PBEsol by 0.53 eV), and by 0.5 at most. That met our own marks. It had no case like this one, with such a species on this sort of substrate, so these values' errors may be larger. A transition metal's own line in a compound is less sure: r²SCAN missed 6 measured shifts of Ti, Cr, Fe and Co between gases by 0.45 eV on average, or 18% (HSE06 by 0.30 eV). The scale of W and Zr is set in a metallic crystal, and carries over to other materials less well. On such scales r²SCAN's binding energies of gases were off from measurements by -0.1 to +0.1 eV for Sn, -1.2 to -0.3 eV for Ti, -1.1 to -0.3 eV for Cr, +0.3 to +0.4 eV for Fe and +0.2 to +0.9 eV for Co (at most 0.3%), and no other element was tested. A distance between such a line and another element's has that error too, and shifts between like compounds should be surer. On the molecules by which we chose the PAW files, r²SCAN's shifts differed on average from those of all-electron PySCF, whose whole core relaxes, by 0.07 eV for W (1%; 4 molecules; 0.03 eV in the final-state part alone), 0.03 eV for F (3%; 8 molecules; 0.01 eV in the final-state part alone), 0.05 eV for Zr (2%; 4 molecules; 0.05 eV in the final-state part alone) and 0.03 eV for O (2%; 8 molecules; 0.05 eV in the final-state part alone). In tests on a few insulators and semiconductors, a line moved by 0.03 eV on average and 0.16 at most with the holes twice as far apart, at the same coverage (21 holes, in PBEsol); by 0.03 eV on average and 0.10 at most with a thicker slab (9 holes, in PBEsol); by 0.01 eV on average and 0.08 at most with a finer k-mesh (15 holes, in PBEsol); by 0.03 eV on average and 0.13 at most with a cutoff of 600 eV and exact projectors (9 holes, in r²SCAN). Between our thin slabs of one compound, the distance of the substrate's own lines from each other varies by up to about 0.4 eV (0.7 in SrTiO₃). No shift of a surface species from a free molecule was checked against measurements, and such a one also has the error of the face's vacuum level. The lines are for this coverage, and include the field of the species in the other cells. In three PBEsol tests outside metals, a quarter of the coverage moved a line by 0.14 to 0.37 eV, or 14 to 27% of the species' change to the vacuum level. A line also depends on its structure: bonds 0.02 Å shorter moved one molecule's Hf 4f by 0.22 eV.", "substrate": {"about": "Its own lines are of a hole on one atom near the clean slab's middle, which is only 5 Å under its outermost atoms, moved by their initial-state shifts to the mean of that element's atoms there.", "binding_energy_eV": {"Zr 3d5/2": {"r²SCAN": 186.1, "HSE06": 186.12, "PBEsol": 185.78}, "O 1s": {"r²SCAN": 534.66, "HSE06": 534.63, "PBEsol": 534.83}}, "standard_deviation_of_those_atoms'_levels_in_r²SCAN_eV": {"Zr": 0.05, "O": 0.22}, "electronic_permittivity_in_the_slab's_middle_in_r²SCAN": 4.9, "change_of_the_vacuum_level_from_the_clean_face's_in_r²SCAN_eV": 0.91}, "lines": [{"line": "W 4f7/2", "atom": "W1", "which_is": "W in WF6, bonded to 6 F, and to 2 O of the surface", "atoms_like_it_with_itself": 1, "bond_lengths_ang": {"F": [1.85, 1.87, 1.87, 2.02, 2.08, 2.13], "surface O": [1.96, 2.03]}, "height_over_the_clean_face's_outermost_heavy_atom_ang": 1.1, "doubt": "Its energy was slow to settle, probably as electrons drifted into a level that the hole pulls down. So every functional's value may include some or all of that transfer, and a measured line may be split, or lie higher. The functionals differ by over 1 eV, which is far more than usual.", "binding_energy_eV": {"r²SCAN": 42.01, "HSE06": 42.58, "PBEsol": 41.46}, "shifts": [{"from": "free WF6's W bonded to 6 F", "eV": {"r²SCAN": -3.86, "HSE06": -3.86, "PBEsol": -3.72}, "initial-state_part_in_r²SCAN_eV": -1.61, "final-state_part_in_r²SCAN_eV": -2.25}], "in_r²SCAN": {"bader_charge_without_and_with_the_hole_e": [3.31, 3.11], "species'_gain_of_bader_electrons_with_the_hole": 0.64, "correction_for_the_hole's_images_already_included_eV": 2.48}}, {"line": "F 1s", "atom": "F2", "which_is": "F in WF6, bonded to W, and to Zr of the surface", "atoms_like_it_with_itself": 3, "bond_lengths_ang": {"W": [2.13], "surface Zr": [2.11]}, "height_over_the_clean_face's_outermost_heavy_atom_ang": 0.7, "binding_energy_eV": {"r²SCAN": 689.76, "HSE06": 689.76, "PBEsol": 689.76}, "shifts": [{"from": "free WF6's F bonded to W", "eV": {"r²SCAN": -3.64, "HSE06": -3.7, "PBEsol": -3.58}, "initial-state_part_in_r²SCAN_eV": -2.26, "final-state_part_in_r²SCAN_eV": -1.38}], "in_r²SCAN": {"bader_charge_without_and_with_the_hole_e": [-0.71, -0.02], "species'_gain_of_bader_electrons_with_the_hole": 0.22, "range_of_the_like_atoms'_initial-state_shifts_from_this_one_eV": [-0.22, 0.24], "correction_for_the_hole's_images_already_included_eV": 2.49}}, {"line": "F 1s", "atom": "F3", "which_is": "F in WF6, bonded to W", "atoms_like_it_with_itself": 3, "bond_lengths_ang": {"W": [1.85]}, "height_over_the_clean_face's_outermost_heavy_atom_ang": 2.4, "doubt": "Its energy was slow to settle, probably as electrons drifted into a level that the hole pulls down. So every functional's value may include some or all of that transfer, and a measured line may be split, or lie higher. ", "binding_energy_eV": {"r²SCAN": 689.89, "HSE06": 689.94, "PBEsol": 689.9}, "shifts": [{"from": "free WF6's F bonded to W", "eV": {"r²SCAN": -3.5, "HSE06": -3.51, "PBEsol": -3.44}, "initial-state_part_in_r²SCAN_eV": -2.02, "final-state_part_in_r²SCAN_eV": -1.48}], "in_r²SCAN": {"bader_charge_without_and_with_the_hole_e": [-0.56, 0.06], "species'_gain_of_bader_electrons_with_the_hole": 0.35, "range_of_the_like_atoms'_initial-state_shifts_from_this_one_eV": [-0.33, 0.27], "correction_for_the_hole's_images_already_included_eV": 2.7}}, {"line": "Zr 3d5/2", "atom": "Zr4", "which_is": "surface Zr bonded to 7 O, and to F of the species", "atoms_like_it_with_itself": 1, "bond_lengths_ang": {"O": "2.00 to 2.40", "species F": [2.38]}, "height_over_the_clean_face's_outermost_heavy_atom_ang": -1.6, "binding_energy_eV": {"r²SCAN": 186.57, "HSE06": 186.63, "PBEsol": 186.22}, "shifts": [{"from": "the substrate's own line", "eV": {"r²SCAN": 0.47, "HSE06": 0.5, "PBEsol": 0.43}, "initial-state_part_in_r²SCAN_eV": 0.36, "final-state_part_in_r²SCAN_eV": 0.11}], "in_r²SCAN": {"bader_charge_without_and_with_the_hole_e": [2.67, 2.73], "correction_for_the_hole's_images_already_included_eV": 2.25}}, {"line": "O 1s", "atom": "O5", "which_is": "surface O bonded to 3 Zr, and to W of the species", "atoms_like_it_with_itself": 1, "bond_lengths_ang": {"Zr": [2.31, 2.34, 2.4], "species W": [1.96]}, "height_over_the_clean_face's_outermost_heavy_atom_ang": -0.8, "binding_energy_eV": {"r²SCAN": 535.54, "HSE06": 535.64, "PBEsol": 535.65}, "shifts": [{"from": "the substrate's own line", "eV": {"r²SCAN": 0.88, "HSE06": 1.0, "PBEsol": 0.82}, "initial-state_part_in_r²SCAN_eV": 0.78, "final-state_part_in_r²SCAN_eV": 0.1}], "in_r²SCAN": {"bader_charge_without_and_with_the_hole_e": [-1.23, -0.79], "correction_for_the_hole's_images_already_included_eV": 2.4}}, {"line": "Zr 3d5/2", "atom": "Zr6", "which_is": "surface Zr bonded to 6 O, and to F of the species", "atoms_like_it_with_itself": 2, "bond_lengths_ang": {"O": [2.06, 2.07, 2.07, 2.14, 2.27, 2.34], "species F": [2.18]}, "height_over_the_clean_face's_outermost_heavy_atom_ang": -1.5, "binding_energy_eV": {"r²SCAN": 186.31, "HSE06": 186.36, "PBEsol": 185.99}, "shifts": [{"from": "the substrate's own line", "eV": {"r²SCAN": 0.21, "HSE06": 0.23, "PBEsol": 0.2}, "initial-state_part_in_r²SCAN_eV": 0.07, "final-state_part_in_r²SCAN_eV": 0.14}], "in_r²SCAN": {"bader_charge_without_and_with_the_hole_e": [2.69, 2.75], "range_of_the_like_atoms'_initial-state_shifts_from_this_one_eV": [0.0, 0.06], "correction_for_the_hole's_images_already_included_eV": 2.23}}, {"line": "O 1s", "atom": "O7", "which_is": "surface O bonded to H and Zr, and to W of the species", "atoms_like_it_with_itself": 1, "bond_lengths_ang": {"H": [0.97], "Zr": [2.27], "species W": [2.03]}, "height_over_the_clean_face's_outermost_heavy_atom_ang": 0.5, "binding_energy_eV": {"r²SCAN": 537.05, "HSE06": 537.12, "PBEsol": 537.04}, "shifts": [{"from": "the substrate's own line", "eV": {"r²SCAN": 2.39, "HSE06": 2.49, "PBEsol": 2.21}, "initial-state_part_in_r²SCAN_eV": 1.44, "final-state_part_in_r²SCAN_eV": 0.95}], "in_r²SCAN": {"bader_charge_without_and_with_the_hole_e": [-1.23, -0.81], "correction_for_the_hole's_images_already_included_eV": 2.48}}], "agreement_of_the_functionals": {"shifts_whose_sign_they_agree_on": 7, "shifts_whose_sign_they_disagree_on": 0, "their_mean_span": "0.13 eV, or 6% of the shifts' mean size"}, "clean_face's_top_atoms'_binding_energies_in_r²SCAN_eV": ["O bonded to H and 2 Zr, 0.0 Å deep: 535.68", "O bonded to H and 2 Zr, 0.3 Å deep: 536.22", "Zr bonded to 7 O, 1.2 Å deep: 186.55", "O bonded to 3 Zr, 1.2 Å deep: 534.07", "Zr bonded to 6 O, 1.7 Å deep: 185.88", "O bonded to 4 Zr, 2.6 Å deep: 534.58", "Zr bonded to 7 O, 2.0 Å deep: 186.24", "O bonded to 3 Zr, 1.8 Å deep: 534.34", "O bonded to 3 Zr, 2.8 Å deep: 534.17"], "structure": {"about": "In Å, with z along the outward normal. The atoms with lines are numbered, and the rest of the species and the slab's nearest atoms follow.", "cell_ang": [[11.97, 0.0, 0.0], [-4.981, 11.115, 0.0], [0.0, 0.0, 23.0]], "atoms": ["W1 0.00 0.00 0.00", "F2 0.90 1.89 -0.40", "F3 -0.62 -1.18 1.28", "Zr4 -1.77 0.41 -2.79", "O5 0.44 0.05 -1.91", "Zr6 0.85 -2.13 -2.67", "O7 -1.47 1.21 -0.69", "F 0.81 -1.84 -0.50", "F -0.33 1.14 1.45", "F -1.49 -1.03 -0.91", "F 1.74 -0.04 0.67", "H -1.40 2.12 -0.35", "H -2.86 -2.22 -0.89", "O -3.65 -0.17 -2.47", "H 3.05 0.79 -0.61", "O 0.81 -2.46 -4.70", "O 2.80 -1.46 -2.90", "O -0.45 -3.65 -2.14", "Zr 1.40 2.08 -2.43", "O -1.18 -1.52 -3.46", "O -2.84 2.24 -2.89", "O 2.06 -3.86 -2.36", "O -0.42 1.95 -3.63", "O -2.11 0.35 -5.04", "O 3.12 1.05 -1.54", "O -3.41 -2.78 -1.45", "O 0.23 3.88 -2.09", "O 2.36 1.17 -3.99", "O 2.75 3.63 -2.43", "Zr -4.85 1.63 -2.82", "Zr 3.99 -3.25 -2.87", "H 4.42 -1.52 -0.70", "Zr 0.54 -5.52 -2.40", "Zr -0.94 -1.48 -5.57", "Zr -2.26 -3.56 -3.15"]}, "run_times": ["the ground state of a slab in VASP, in PBEsol and then r²SCAN and then HSE06, with its answer to a field (133 atoms): 3,788 s on 16 vCPUs (Intel Xeon).", "a core hole of a slab in VASP, in PBEsol and then r²SCAN and then HSE06, 7 runs (133 atoms): 2,059 to 3,820 s each on 16 vCPUs (AMD EPYC, Intel Xeon)."]}